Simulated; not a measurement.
{"formula": "CaB2C2", "space_group": "I4/mcm", "property": "point defect", "of": {"defect": "Si on B's site"}, "method": {"name": "DD-RSH-CAM supercell at one k-point, with the atoms held where r²SCAN left them after a search in PBEsol, and corrected for its size", "program": "VASP 6.6.1, with our DFT code for the band gap and the permittivities, and pydefect 0.10.1 for the correction", "known_error": "Seventeen donors' levels were 0.19 eV from measured ones on average, but the six deeper than 0.1 eV were 0.4 off and the worst 1.7."}, "notes": ["Charges from +1 to −1 were calculated, in a supercell of 80 atoms whose images lie 10.6 Å apart. There, at one mean-value k-point, away from Γ, VASP relaxed eight defect structures with PBEsol, and then, with r²SCAN, the best at each charge that the defect held. A relaxation stops, often at its first step in the second functional, once it is predicted to gain under 4 meV more in the first or 8 meV in the second, and that gain is counted. One that runs out of steps may have up to 50 meV left. The size correction (after Kumagai and Oba) uses a static permittivity of 16 to 20 by axis.", "Only the nearest neighbours are listed, so longer bonds may be left out.", "A shallow level's depth isn't the hybrid's own, since the model takes its mass and permittivity from the study in r²SCAN."], "caution": "Some of these results are doubtful; see the notes after them.", "values": {"host_band_gap_eV": 0.94, "stable_charges": [1, 0], "transition_levels": [{"charges": "+1/0", "above_valence_band_eV": 0.91, "below_conduction_band_eV": 0.03, "kind": "shallow donor"}]}, "structure": {"cell": {"a": 5.346, "c": 7.391}, "sites": [["Ca", "4a", 0, 0, 0.25], ["B", "8h", 0.1385, 0.6385, 0], ["C", "8h", 0.3404, 0.8404, 0]], "relaxed_in": "r²SCAN", "starting_structure": "a calculated one from the Materials Project"}, "ground_state": {"method": "r²SCAN", "program": "our DFT code", "energy_above_hull_meV_per_atom": 0, "magnetic_order": "none"}, "notes_on_the_results": {"notes": ["VASP then ran DD-RSH-CAM on two of the defect's structures and on the perfect cell, with the atoms held. Those are the states that were stable in r²SCAN or might become so, and the hybrid hasn't tested any other charge. The valence-band top is the perfect cell's highest level, moved by r²SCAN's step from its k-point to the true top, and the gap of 0.9 eV is DD-RSH-CAM's by our DFT code. DD-RSH-CAM's share of exact exchange falls from 100% at short range to 8% at long range, which is the inverse of the crystal's electronic permittivity, and is half way between at 0.4 Å.", "As the Fermi level rises through the gap, the defect's charge goes from +1 to 0. (+1/0) is shallow: no deeper state of its electron was found, and a hydrogen-like model with a calculated band mass of 0.64 free-electron masses binds it by roughly 0.025 eV. No negative state was found to be stable in the gap.", "Counting from the valence-band top, the study from r²SCAN's energies, in HSE06's gap of 1.0 eV, has (+1/0) shallow, about 0.025 eV from the conduction-band bottom by a hydrogen-like model.", "At a charge of +1, it has 3 C at 1.69 to 1.73 Å, where B had 3 C at 1.53 to 1.60 Å.", "In DD-RSH-CAM some of the charge is in a band at a charge of 0, so that state is left out.", "At a charge of −1 the extra electrons spread widely from each of the search's usual starting structures that settled in PBEsol, whose conduction band lies too low. So four distorted starting structures were relaxed again at a k-point where that band lies 0.34 eV higher. None gave a settled structure with those electrons localised in the gap. A DX centre isn't ruled out.", "These further numbers aren't settled. A state at a charge of 0 isn't counted, since some of the charge is in a band. If it is counted, then by DD-RSH-CAM's own states, at +1 and 0, (+1/0) lies 0.05 eV inside the conduction band. The energy of so spread an electron depends on the cell. At its one k-point, the perfect crystal's lowest empty level lies 0.44 eV above the conduction-band bottom, and the electron gains up to 0.16 eV by exchange with itself.", "The remaining notes are on the crystal's structure and ground state.", "At its size, the gap in r²SCAN is typically 20 to 40% too narrow, by our tests, and can be under half the real one."]}, "run_times": {"this_property": ["Our DFT code, r²SCAN DFPT permittivity and Born charges with their ground state (10 atoms, 192 k-points, 9×9×9 k-mesh for the density and further k-points of its own for the field's response): 20 s on 16 vCPUs (AMD EPYC).", "Our DFT code, RPA@r²SCAN dielectric matrix at one q-point with its ground state (10 atoms, 4 k-points, 948 empty bands, 150 eV screening cutoff): 11 s on 16 vCPUs (AMD EPYC).", "Our DFT code, DD-RSH-CAM single point (10 atoms, 5×5×5 k-mesh): 14 s on 16 vCPUs (AMD EPYC).", "Our DFT code, DD-RSH-CAM's screened stand-in single point with band energies (10 atoms, 5×5×5 k-mesh, bands at 6 k-points): 55 s on 16 vCPUs (AMD EPYC).", "Our DFT code, r²SCAN single point (10 atoms, 5×5×5 k-mesh): 6 s on 4 vCPUs (AMD EPYC).", "Our DFT code, HSE06 single point with band energies (10 atoms, 5×5×5 k-mesh, bands at 6 k-points): 40 s on 16 vCPUs (AMD EPYC).", "Our DFT code, r²SCAN single point with band energies (10 atoms, 6×6×6 k-mesh, bands at 4 k-points): 8 s on 4 vCPUs (AMD EPYC).", "Our DFT code, r²SCAN DFPT Γ-point phonons, permittivity and Born charges with their ground state (10 atoms, 192 k-points, 9×9×9 k-mesh for the density and further k-points of its own for the field's response): 22 s on 16 vCPUs (AMD EPYC).", "pydefect, finite-size charge corrections, 8 runs: 2 to 3 s each on 4 vCPUs (AMD EPYC), summing to 17 s.", "Its runs, timed or not, include those on the perfect crystal, and the semilocal search for the defect's structures."]}}